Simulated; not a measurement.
{"formula": "Cu2PuBr6", "space_group": "P2_1/c", "property": "relaxed structure and formation energy", "method": {"name": "r²SCAN+U+rVV10 (U = 3 eV on Cu)", "program": "dft", "known_error": "On oxides, oxysalts and halides of mono- and divalent Cu in our tests, each left out of the fit of its elements' energies, it missed measured formation enthalpies by 0.02 eV per atom on average."}, "notes": ["DFT took every step of the relaxation. No distortion of lower symmetry was looked for, except any that an order of spins or orbitals brings, so the crystal may be unstable against one.", "The values with spin–orbit coupling rest on a further run, with no atom moved and the spins started along c. All the others leave it out. With Pa to Cm we haven't tested the coupling's effect on the formation energy against measurement, and it can differ much between functionals and between programs.", "The hull is built from a list of measured and predicted phases of these elements, in the same method. Most of those were relaxed by a learned potential and then loosely by DFT, which in a few left the potential's cell as it was.", "The energies of the metals with a U, and of O₂, F₂ and Cl₂, each have a shift that is fitted to measured formation enthalpies.", "The density takes Pu's mass number as 244.", "A label such as Br1 counts that element's sites, in the structure's order.", "A partly filled 5f shell has several states in r²SCAN, and a calculation can end in one that is up to 0.1 eV per atom above the lowest, with another gap and another ranking of the magnetic orders.", "The moments on plutonium are the spins alone, without the orbital moment, which opposes the spin and is usually as large or larger. The real moments on plutonium, and their order, may be quite different, or they may vanish. With five 5f electrons plutonium's real moment is about 1 μB at most, and with six it is zero, so a larger spin here doesn't mean a larger real moment.", "Plutonium has no stable isotope, so this crystal is radioactive.", "r²SCAN+U+rVV10 can choose the wrong magnetic order, or give one to a crystal that really has none."], "caution": "Some of these results are doubtful; see the notes after them.", "structure": {"cell": {"a": 6.433, "b": 6.732, "c": 13.167, "beta": 117.53}, "sites": [["Cu", "4e", 0.5493, 0.1541, 0.1548], ["Pu", "2a", 0, 0, 0], ["Br", "4e", 0.0644, 0.6786, 0.3274], ["Br", "4e", 0.2492, 0.1672, 0.4995], ["Br", "4e", 0.4162, 0.6813, 0.6627]], "relaxed_in": "r²SCAN+U+rVV10 (U = 3 eV on Cu)", "before_relaxation": {"source": "a calculated one from the Alexandria database", "space_group": "P2_1/c", "cell": {"a": 6.648, "b": 8.044, "c": 13.665, "beta": 111.94}, "sites": [["Cu", "4e", 0.4948, 0.134, 0.0649], ["Pu", "2a", 0, 0, 0], ["Br", "4e", 0.1506, 0.737, 0.3892], ["Br", "4e", 0.196, 0.2449, 0.4286], ["Br", "4e", 0.3843, 0.5366, 0.6771]]}}, "values": {"formation_energy_eV_per_atom": -1.12, "energy_above_hull_meV_per_atom": 6, "band_gap_eV": 0.53, "gap_is_direct": false, "least_direct_gap_eV": 0.58, "density_g_per_cm3": 5.59, "volume_Å3_per_atom": 28.09, "magnetic_order": "ferromagnetic", "kind_of_order_is_decided_in_this_method": false, "net_moment_μB_per_formula_unit": 4.0, "formation_energy_with_spin_orbit_eV_per_atom": -1.125, "band_gap_with_spin_orbit_eV": 0.55, "dimensions_of_bonding": 3, "is_polar": false, "nearest_neighbours_Å": {"Cu–Br": 2.39, "Pu–Br": 2.76}, "neighbours": {"Cu": "4 Br (2 at 2.39, 1 at 2.43 and 1 at 2.56 Å) [CuBr₄ tetrahedron, angles 104 to 116°]", "Pu": "6 Br (2 at 2.76, 2 at 2.77 and 2 at 2.82 Å) [PuBr₆ octahedron]", "Br1": "1 Cu at 2.39 Å and 1 Pu at 2.77 Å", "Br2": "1 Cu at 2.39 Å and 1 Pu at 2.76 Å", "Br3": "2 Cu at 2.43 and 2.56 Å (124° apart) and 1 Pu at 2.82 Å"}, "shortest_distances_of_other_pairs_Å": {"Cu–Pu": 3.33}, "lowest_mixture_of_other_formulas": [{"formula": "PuBr3", "space_group": "C2/m", "share_of_atoms": 0.444, "formation_energy_eV_per_atom": -1.936, "structure_is_from": "the Materials Project"}, {"formula": "Cu3Br4", "space_group": "P-43m", "share_of_atoms": 0.389, "formation_energy_eV_per_atom": -0.489, "structure_is_from": "OQMD"}, {"formula": "CuBr2", "space_group": "C2/m", "share_of_atoms": 0.167, "formation_energy_eV_per_atom": -0.451, "structure_is_from": "the Materials Project"}], "energy_above_that_mixture_meV_per_atom": 6}, "notes_on_the_results": {"notes": ["The crystal's relaxation moved far from the starting structure.", "Through its 4 Br, Cu shares an edge with 1 Pu, and corners with 2 Cu (Cu–Br–Cu 124°) and 2 Pu. Through its 6 Br, Pu shares edges with 2 Cu, and corners with 4 Cu.", "The crystal's strongest bonds, judged by their lengths, formed chains before its relaxation, and now form a three-dimensional network. A bond that joins them, Cu–Br, has shortened from 4.24 to 2.56 Å.", "Started from a learned potential's guess instead, DFT relaxes the crystal into another form, which isn't clearly lower.", "The formation energy is relative to Cu's fitted energy, distorted δ-Pu (not its usual form, antiferromagnetic in r²SCAN+rVV10, unlike the real metal) and solid Br₂.", "Another structure of this formula, one from Alexandria in space group P2_1/c too but with its atoms arranged differently, lies 8 meV per atom above the crystal.", "The magnetic order is undecided, since the lowest states are too close to rank with confidence.", "The gap depends on the order: in r²SCAN+U+rVV10 and on the same k-points, another state, with opposed spins and no net moment, has a gap that is 0.08 eV wider.", "Occupations of the d shells' natural orbitals, out of 1 for each spin, with U = 3 eV on Cu: Cu, majority 1.00, 0.99 × 3, 0.98 and minority 1.00, 0.99, 0.98 × 2, 0.95.", "The band gap is indirect, from Γ to the zone-boundary point k = (0.5, 0.5, −0.5). Both edges of the gap belong to the majority spin. The least direct gap within one spin lies at the zone-boundary point k = (0.5, 0, 0). r²SCAN puts the filled 5f levels of plutonium too high and the empty ones too low, so the real gap may be much wider than r²SCAN's, as it was by 1.5 to 2 eV in our tests of three dioxides. Here k is in the reciprocal axes of the conventional cell.", "Spin–orbit coupling changes the gap by at most a third, and on average narrows the direct gaps by under a third of the least one, so the bands are taken not to be inverted by it."]}, "run_times": {"relaxation_and_ground_state": ["The learned potential PET-OMat, first guess at the structure, which DFT may not use (18 atoms): 10 s on 4 vCPUs (AMD EPYC).", "r²SCAN+U+rVV10 single point, 38 runs (spin-polarised): from 26 s (18 atoms, 36 k-points, light settings) to 6.4 min (18 atoms, 30 k-points, light settings) on 16 vCPUs, summing to 72 min.", "r²SCAN+U+rVV10 relaxation, with its SCF unconverged (18 atoms, 30 k-points, spin-polarised): 2.6 min on 16 vCPUs (AMD EPYC).", "r²SCAN+U+rVV10 relaxation, unconverged (18 atoms, 30 k-points, spin-polarised, 30 steps): 48 min on 16 vCPUs (AMD EPYC).", "r²SCAN+U+rVV10 relaxation, 7 runs (spin-polarised): from 90 s (18 atoms, 18 k-points, 2 steps) to 7.8 min (18 atoms, 36 k-points, 16 steps) on 16 vCPUs, summing to 31 min.", "r²SCAN+U+rVV10 single point with band energies, 4 runs (18 atoms, spin-polarised): from 69 s (24 k-points, bands at 18 k-points) to 5.7 min (96 k-points, bands at 97 k-points) on 16 vCPUs, summing to 9.5 min.", "r²SCAN+U+rVV10+SOC single point with band energies, 2 runs (18 atoms, 24 k-points): 5.4 min (bands at 18 k-points) and 17 min (with a search for the band edges over many further k-points) on 16 vCPUs (AMD EPYC).", "Together these used 49 vCPU-hours."]}}